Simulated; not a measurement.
{"formula": "ScWN3", "space_group": "P2_1/m", "property": "point defect", "of": {"defect": "W vacancy"}, "method": {"name": "r²SCAN supercell at one k-point, searched from several starting structures in PBEsol, relaxed in VASP, given its energies by single points in our DFT code, corrected for its size, and set against HSE06's band edges", "program": "VASP 6.6.1 for the supercells' structures, with our DFT code for their energies, our DFT code for the band edges and the permittivity, and pydefect 0.10.1 for the correction", "known_error": "This sort of defect wasn't checked systematically, but donors' levels deeper than 0.1 eV were 0.4 eV from measured ones on average, and anion vacancies' 0.6 eV; formation energies were 0.5 eV off for Schottky and Frenkel pairs, nearly all in halides, and a like calculation of neutral oxygen vacancies was 0.8 eV off. All those tests but the oxygen vacancies' had VASP's energies for the supercells, and not our DFT code's. The cells weren't relaxed again in our DFT code, which would usually change the energies only slightly. A capture's relaxation and emission peak are more sensitive to that."}, "notes": ["Charges from +2 to −6 were calculated, in a supercell of 80 atoms whose images lie 10.6 Å apart. There, at one mean-value k-point, away from Γ, VASP relaxed 71 defect structures with PBEsol, and then, with r²SCAN, the best at each charge that the defect held. A relaxation stops, often at its first step in the second functional, once it is predicted to gain under 4 meV more in the first or 8 meV in the second, and that gain is counted. One that runs out of steps may have up to 50 meV left. The size correction (after Kumagai and Oba) uses a static permittivity of 14 to 24 by axis.", "At a charge of −4 or above, the vacancy's holes can bond the anions around it in many ways. So further starting structures brought those anions together, or moved one towards the empty site. The most promising new structures, if any, were also relaxed in r²SCAN, and count where it finds them clearly lower. A still lower one isn't ruled out.", "The remaining notes are on the crystal's structure and ground state.", "The gap in r²SCAN is typically 20 to 30% too narrow, by our tests."], "caution": "Some of these results are doubtful; see the notes after them.", "structure": {"cell": {"a": 5.319, "b": 3.466, "c": 7.907, "beta": 107.91}, "sites": [["Sc", "2e", 0.0291, 0.25, 0.3276], ["W", "2e", 0.4823, 0.25, 0.8165], ["N", "2e", 0.2062, 0.25, 0.606], ["N", "2e", 0.6291, 0.25, 0.1129], ["N", "2e", 0.783, 0.25, 0.759]], "relaxed_in": "r²SCAN", "starting_structure": "a calculated one from the Open Quantum Materials Database"}, "values": {"host_band_gap_eV": 2.58, "stable_charges": [2, 0, -1], "further_charges_may_be_stable": true, "transition_levels": [{"charges": "+2/0", "above_valence_band_eV": 1.23, "below_conduction_band_eV": 1.35}, {"charges": "0/-1", "above_valence_band_eV": 2.19, "below_conduction_band_eV": 0.4}], "formation_energy_with_fermi_level_at_valence_band_top_eV": {"+2": 1.09, "+1": 2.74, "0": 3.56, "-1": 5.75, "-2": 8.79}, "formation_energy_with_fermi_level_in_mid_gap_eV": 3.56, "growth_for_these_energies": {"chemical_potentials_from_elements_at_0_K_eV": {"W": -1.4}, "in_equilibrium_with": ["solid W₂N₃ from the Materials Project"]}, "unpaired_electrons": {"+2": 0, "0": 0, "-1": 1}, "capture_of_a_carrier": {"charge_before": 1, "captures": "hole", "zero_phonon_line_eV": 1.64, "relaxation_energy_eV": 0.72, "mean_phonon_energy_meV": 57, "huang_rhys_factor": 12.5, "classical_barrier_to_nonradiative_capture_eV": 0.3, "emission_peak_if_radiative_eV": 0.92, "emission_width_at_300_K_eV": 0.53}}, "ground_state": {"method": "r²SCAN", "program": "our DFT code", "energy_above_hull_meV_per_atom": 4, "magnetic_order": "none"}, "notes_on_the_results": {"notes": ["Aligned by the mean electrostatic potential, HSE06's valence-band top lies 0.43 eV below r²SCAN's, and its conduction-band bottom 0.34 eV above r²SCAN's, whose gap is 1.81 eV with the supercell's settings. These values leave out spin–orbit coupling, which hardly changes the ground state's gap. Unless it is said below, a deep level stays put while those edges move, so its depth changes by that edge's shift.", "The formation energies and levels are from single points in our DFT code with r²SCAN, at the same k-point, on the structures that VASP relaxed: the perfect cell's and the defect's at charges of +2, +1, 0, −1, −2, −3, −4, −5 and −6. The elements' energies are our DFT code's too, as the chemical potentials are. The structures, the spins, the orbitals that decide which states count and the relaxation that follows a capture are VASP's. So are r²SCAN's own gap and band edges above.", "The level (+2/0) takes more than one electron at once (negative U), and there the charge +1 lies 0.41 eV higher.", "At a charge of −1, with one unpaired electron and 68% of the atoms' spin on two N, one N atom nearby moves 1.0 Å, and then has 1 N at 1.18 Å, while one other N atom moves 1.0 Å. At a charge of 0, one N atom nearby moves 1.2 Å, and then has 1 N at 1.11 Å, while one other N atom moves 1.1 Å. At a charge of +2, one N atom nearby moves 2.6 Å, into the empty site, and then has 2 N at 1.18 Å.", "By these energies the crystal can't form from N₂ at 1000 K and 1 bar (−1.03 eV for N), so, of the growths that its competing phases allow, the one that needs the least of that gas is taken, whether or not it is the best. These energies put the crystal 3 meV per atom above its competing phases of other formulas, which is within the functional's error, so it is taken as level with them, which narrows the chemical potentials' range or fixes them.", "At a charge of +1 the defect can capture a hole from the valence-band top, which frees 1.64 eV. The atoms then move, by 3.0 amu^½ Å in mass-weighted distance, and give 0.72 eV to phonons, so the emission peaks at 0.92 eV. Of that relaxation, 0.13 eV is the correction for the cell's size, mostly for the ions' polarisation beyond it. The motion and its forces are only those within the cell. By the forces that set off that motion, the phonons' mean energy is 57 meV, and so the Huang–Rhys factor is 12. That makes the band 0.48 eV wide at half its height in the cold, and 0.53 eV at 300 K. The two states' parabolas cross 0.30 eV up, which is the classical barrier to capture without light. Any error in HSE06's gap passes into these energies. This capture is at the level (+2/+1), 1.64 eV above the valence-band top and 0.94 eV below the conduction-band bottom. That isn't among the levels above, since the state at a charge of +1 misses being stable by 0.41 eV where it comes nearest. In that state, with one unpaired electron and 69% of the atoms' spin on one W, one N atom nearby moves 2.6 Å, into the empty site, and then has 2 N at 1.18 Å. Stiff modes rule the phonons' mean energy, so the Huang–Rhys factor is a lower bound. In our tests in GaN, this method's emission peaks were 0.15 to 0.9 eV too low.", "With the Fermi level at the valence-band top, N on W's site and a distant vacancy of N together cost 1.7 eV less by VASP, so there this vacancy may turn into such a pair. With the Fermi level at the conduction-band bottom, Sc on W's site and a distant vacancy of Sc together cost 0.9 eV less by VASP, so there this vacancy may turn into such a pair.", "Only the nearest neighbours are listed, so longer bonds may be left out. HSE06 often makes so wide a gap too narrow, by a few tenths of an eV or, in the widest, by over 2 eV, so levels may lie further from one edge or both than is given, and one just inside the true gap may be missed. The edges' error also passes into the formation energies of charged states, and of those with a shallow or localised carrier.", "Separate calculations, on this crystal or similar ones, suggest that, at a charge of −6, the vacancy may have a lower structure than this search found, in which an atom of another element has left its own site for the empty one. So the values that this is estimated to change most aren't given, and others may be off by some tenths of an eV. The other values and notes are for the structures that were found, which may persist behind a barrier that wasn't calculated."]}, "run_times": {"this_property": ["Our DFT code, r²SCAN single point (10 atoms, 72 k-points): 7 s on 4 vCPUs (AMD EPYC).", "Our DFT code, HSE06 single point with band energies (10 atoms, 72 k-points, bands at 4 k-points): 72 s on 16 vCPUs (AMD EPYC).", "Our DFT code, r²SCAN single point with band energies (10 atoms, 150 k-points, bands at 4 k-points): 8 s on 4 vCPUs (AMD EPYC).", "Our DFT code, r²SCAN DFPT Γ-point phonons, permittivity and Born charges with their ground state (10 atoms, 120 k-points, further k-points of its own for the field's response): 31 s on 16 vCPUs (AMD EPYC).", "pydefect, finite-size charge corrections, 73 runs: 2 to 4 s each on 4 vCPUs, summing to 3.4 min.", "Our DFT code, r²SCAN single point, 10 runs (1 k-point): from 22 s (79 atoms, charged cell) to 3.4 min (79 atoms, spin-polarised, charged cell) on 4 vCPUs (Intel Xeon), summing to 13 min.", "Its runs, timed or not, include those on the perfect crystal, and any on an element, but not those behind its hull of competing phases."]}}